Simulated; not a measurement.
{"formula": "InCr2S4", "space_group": "Fd-3m", "property": "band gap", "method": {"name": "HSE06, without phonons or spin–orbit coupling", "program": "dft", "known_error": "In our tests HSE06 left no gap in two magnets that are measured to have one of about 1 eV or more."}, "notes": ["The calculation keeps the crystal's symmetry, so it could miss a gap that needs orbitals or charges to order, or atoms to pair.", "The remaining notes are on the crystal's structure and ground state.", "Without a U, r²SCAN can turn an insulating sulfide or selenide with moments into a metal, as r²SCAN did GaV₄S₈ in our tests, though most such metals had no gap in HSE06 either.", "r²SCAN can give a metal moments that are too large, or that the real one lacks, and can choose the wrong order."], "values": {"band_gap_eV": 0.0}, "structure": {"origin_choice": 2, "cell": {"a": 10.384}, "sites": [["In", "8a", 0.125, 0.125, 0.125], ["Cr", "16d", 0.5, 0.5, 0.5], ["S", "32e", 0.2642, 0.2642, 0.2642]], "relaxed_in": "r²SCAN", "starting_structure": "a calculated one from the Alexandria database"}, "ground_state": {"method": "r²SCAN", "program": "dft", "energy_above_hull_meV_per_atom": 22, "band_gap_eV": 0.0, "magnetic_order": "ferromagnetic"}, "notes_on_the_results": {"notes": ["Neither spin has a gap at the Fermi level in HSE06."]}, "run_times": {"this_property": ["HSE06 single point with band energies (14 atoms, 4×4×4 k-mesh, bands at 2 k-points, spin-polarised): 58 s on 16 vCPUs (AMD EPYC).", "HSE06 single point with band energies (14 atoms, 4×4×4 k-mesh, bands at 2 k-points, spin-polarised): 38 s on 32 vCPUs (AMD EPYC).", "PBEsol+U single point, 6 runs (14 atoms, 2×2×2 k-mesh, spin-polarised): 4 to 22 s each on 4 vCPUs, summing to 57 s.", "PBEsol+U search for the lowest filling of the orbitals (14 atoms, 2×2×2 k-mesh, spin-polarised, light settings): 1.7 min on 4 vCPUs (Intel Xeon Platinum 8488C).", "Together these used 46 vCPU-minutes."]}}